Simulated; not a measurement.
{"formula": "Pt7In", "space_group": "Fm-3m", "property": "relaxed structure and formation energy", "method": {"name": "r²SCAN", "program": "our DFT code", "known_error": "On alloys and other crystals with few anions or none in our tests, it missed measured formation enthalpies by 0.05 eV per atom and volumes by 1.5% on average. Its competing phases and elements may have used one too. Put on one zero, their energies agreed within 0.13 meV per atom in nine of ten, but about one magnetic run in fifty ended in another state."}, "notes": ["A learned potential took the relaxation's first steps, and DFT finished it. No distortion of lower symmetry was looked for, except any that an order of spins or orbitals brings, so the crystal may be unstable against one.", "The values with spin–orbit coupling rest on a further run, with no atom moved. All the others leave it out. In our tests on six compounds, our DFT code and VASP differed by 0.01 eV per atom on average in the coupling's effect on the formation energy.", "The hull is built from a list of measured and predicted phases of these elements, in the same method. Most of those were relaxed by a learned potential and then loosely by DFT, which in a few left the potential's cell as it was.", "In our tests the cohesive energies of 22 transition metals missed by 0.4 eV per atom on average, and a compound carries its elements' errors in proportion.", "The states at the Fermi level are averaged over about 0.1 eV.", "A label such as Pt1 counts that element's sites, in the structure's order.", "The formation energy is relative to fcc Pt and tetragonal In.", "Our list of phases has no other structure of this formula, so none was compared."], "structure": {"cell": {"a": 7.953}, "sites": [["Pt", "4a", 0, 0, 0], ["Pt", "24d", 0, 0.25, 0.25], ["In", "4b", 0.5, 0.5, 0.5]], "relaxed_in": "r²SCAN", "before_relaxation": {"source": "a calculated one from the Alexandria database", "space_group": "Fm-3m", "cell": {"a": 8.02}, "sites": [["Pt", "4a", 0, 0, 0], ["Pt", "24d", 0, 0.25, 0.25], ["In", "4b", 0.5, 0.5, 0.5]]}}, "values": {"formation_energy_eV_per_atom": -0.215, "energy_above_hull_meV_per_atom": 1, "cohesive_energy_eV_per_atom": 5.49, "band_gap_eV": 0.0, "states_at_fermi_level_per_eV_per_atom": 1.21, "unenhanced_sommerfeld_coefficient_mJ_per_K2_per_mol_of_atoms": 2.84, "density_g_per_cm3": 19.55, "volume_Å3_per_atom": 15.72, "magnetic_order": "none", "formation_energy_with_spin_orbit_eV_per_atom": -0.2, "band_gap_with_spin_orbit_eV": 0.0, "states_at_fermi_level_with_spin_orbit_per_eV_per_atom": 1.08, "dimensions_of_bonding": 3, "is_polar": false, "nearest_neighbours_Å": {"Pt–In": 2.81, "Pt–Pt": 2.81}, "neighbours": {"Pt1": "12 Pt at 2.81 Å [cuboctahedron]", "Pt2": "10 Pt at 2.81 Å and 2 In at 2.81 Å [cuboctahedron]", "In": "12 Pt at 2.81 Å [cuboctahedron]"}, "lowest_mixture_of_other_formulas": [{"formula": "Pt3In", "space_group": "Pm-3m", "share_of_atoms": 0.5, "formation_energy_eV_per_atom": -0.433, "structure_is_from": "the Materials Project"}, {"formula": "Pt", "share_of_atoms": 0.5}], "energy_above_that_mixture_meV_per_atom": 1}, "notes_on_the_results": {"notes": ["The relaxed crystal is itself among the listed phases, one from Alexandria.", "No lower state came from starting with parallel or opposed spins."]}, "run_times": {"relaxation_and_ground_state": ["The learned potential PET-MAD, first guess at the structure, which DFT may not use (8 atoms): 13 s on 4 vCPUs (AMD EPYC).", "Our DFT code, r²SCAN single point, 11 runs (8 atoms): from 5 s (7×7×7 k-mesh, light settings) to 13 s (7×7×7 k-mesh, spin-polarised, light settings) on 4 vCPUs (AMD EPYC), summing to 93 s.", "Our DFT code, r²SCAN single point (16 atoms, 216 k-points, spin-polarised, light settings): 16 s on 16 vCPUs (AMD EPYC).", "Our DFT code, r²SCAN relaxation (8 atoms, 7×7×7 k-mesh, 4 steps): 8 s on 4 vCPUs (AMD EPYC).", "Our DFT code, r²SCAN single point with band energies (8 atoms, 7×7×7 k-mesh, bands at 72 k-points): 9 s on 4 vCPUs (AMD EPYC).", "Our DFT code, r²SCAN single point with density of states (8 atoms, 5×5×5 k-mesh, 10×10×10 k-mesh for the density of states): 8 s on 4 vCPUs (AMD EPYC).", "Our DFT code, r²SCAN+SOC single point with density of states (8 atoms, 5×5×5 k-mesh, 10×10×10 k-mesh for the density of states): 13 s on 16 vCPUs (AMD EPYC).", "Together these used 16 vCPU-minutes."]}}